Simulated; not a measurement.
{"formula": "NaAg5Br6", "space_group": "C2/m", "property": "band gap", "method": {"name": "HSE06, without phonons or spin–orbit coupling, but for the values that name the coupling", "program": "dft", "known_error": "In our tests on 80 compounds of Cu or Ag, HSE06 missed the measured gap by 0.35 eV on average, and was usually too narrow."}, "notes": ["HSE06's band edges were sought on its k-mesh, at points where the ground state's bands lie at or near their edges, and where its own levels pointed to a narrower gap. So a place that symmetry doesn't fix is usually taken from those bands, and is only rough.", "Coordinates of k are in the reciprocal axes of the conventional cell."], "structure": {"cell": {"a": 7.052, "b": 12.216, "c": 7.055, "beta": 109.41}, "sites": [["Na", "2a", 0, 0, 0], ["Ag", "2d", 0, 0.5, 0.5], ["Ag", "4g", 0, 0.3324, 0], ["Ag", "4h", 0, 0.1644, 0.5], ["Br", "4i", 0.2538, 0, 0.7477], ["Br", "8j", 0.2463, 0.3311, 0.7478]], "relaxed_in": "r²SCAN+rVV10", "starting_structure": "a calculated one from the Alexandria database"}, "values": {"band_gap_eV": 2.36, "gap_type": "indirect", "valence_top_at": "near k = (0.44, 0, −0.64)", "conduction_bottom_at": "Γ", "least_direct_gap_eV": 2.43, "least_direct_gap_at": "Γ", "band_gap_with_spin_orbit_eV": 2.33}, "ground_state": {"method": "r²SCAN+rVV10", "program": "dft", "energy_above_hull_meV_per_atom": 6, "band_gap_eV": 1.58, "magnetic_order": "none"}, "notes_on_the_results": {"notes": ["The gap with spin–orbit coupling is HSE06's, less the 0.03 eV that the coupling takes from the gap in r²SCAN on this structure."]}, "run_times": {"this_property": ["HSE06 single point with band energies (12 atoms, 36 k-points, bands at 3 k-points): 22 s on 16 vCPUs (Intel Xeon).", "r²SCAN single point, 2 runs (12 atoms): 12 s (36 k-points) and 22 s (135 k-points) on 4 vCPUs (Intel Xeon).", "r²SCAN single point with band energies (12 atoms, 36 k-points, bands at 65 k-points): 9 s on 16 vCPUs (Intel Xeon).", "r²SCAN single point with band energies (12 atoms, 36 k-points, bands at 46 k-points): 17 s on 4 vCPUs (Intel Xeon).", "r²SCAN+SOC single point with band energies (12 atoms, 36 k-points, with a search for the band edges over many further k-points): 7 s on 16 vCPUs (AMD EPYC).", "Together these used 14 vCPU-minutes.", "Of these, the runs added for a study of the band edges with spin–orbit coupling (methods run: r²SCAN, r²SCAN+SOC) used 7.7 vCPU-minutes.", "A calculation may also rest on runs that weren't added for it."]}}